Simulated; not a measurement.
{"formula": "ZnBe2S3", "space_group": "Fdd2", "property": "point defect", "of": {"defect": "Zn on Be's site", "site": ["Be", "8a", 0, 0, 0.4999]}, "method": {"name": "HSE06 supercell at one k-point, with the atoms held where r²SCAN left them after a search in PBEsol, and corrected for its size", "program": "VASP 6.6.1, with our DFT code for the band gap and the permittivities, and pydefect 0.10.1 for the correction"}, "notes": ["VASP then ran HSE06 on one of the defect's structures and on the perfect cell, with the atoms held. Those are the states that were stable in r²SCAN or might become so, and the hybrid hasn't tested any other charge. The valence-band top is the perfect cell's highest level, moved by r²SCAN's step from its k-point to the true top, and the gap of 4.1 eV is HSE06's by our DFT code.", "An electron that might trap itself beside it wasn't sought. Only the nearest neighbours are listed, so longer bonds may be left out.", "The remaining notes are on the crystal's structure and ground state.", "The gap in r²SCAN is typically 20 to 30% too narrow, by our tests."], "caution": "Some of these results are doubtful; see the notes after them.", "structure": {"cell": {"a": 7.148, "b": 21.424, "c": 10.031}, "sites": [["Zn", "16b", 0.0017, 0.1696, 0], ["Be", "8a", 0, 0, 0.0005], ["Be", "8a", 0, 0, 0.4999], ["Be", "16b", 0.0009, 0.1656, 0.4991], ["S", "16b", 0.0018, 0.2576, 0.1332], ["S", "16b", 0.0161, 0.4212, 0.6233], ["S", "16b", 0.0162, 0.0825, 0.6174]], "relaxed_in": "r²SCAN", "starting_structure": "a calculated one from the Alexandria database"}, "values": {"host_band_gap_eV": 4.1, "stable_charges": [0], "transition_levels": []}, "ground_state": {"method": "r²SCAN", "program": "our DFT code", "energy_above_hull_meV_per_atom": 19, "magnetic_order": "none"}, "notes_on_the_results": {"notes": ["Charges from +2 to −2 were calculated, in a supercell of 72 atoms whose images lie 10.0 Å apart. There, at one mean-value k-point, away from Γ, VASP relaxed 20 defect structures with PBEsol, and then, with r²SCAN, the best at each charge that the defect held. A relaxation stops, often at its first step in the second functional, once it is predicted to gain under 4 meV more in the first or 8 meV in the second, and that gain is counted. One that runs out of steps may have up to 50 meV left. The size correction (after Kumagai and Oba) uses a static permittivity of 7.7 to 7.8 by axis. Of three sites it is on the one that is lowest at a charge of 0, by 0.11 and 0.19 eV in PBEsol. Its other charges were started only there, and on another site its levels may differ.", "The defect is neutral at every Fermi level, with no level found in the gap. No positive state was found to be stable in the gap. No negative state was found to be stable in the gap.", "Counting from the valence-band top, the study from r²SCAN's energies, in the same gap, has no level in the gap.", "At a charge of 0, it has 4 S at 2.29 to 2.31 Å, where Be had 4 S at 2.14 Å.", "HSE06 often makes so wide a gap too narrow, by a few tenths of an eV or, in the widest, by over 2 eV, so levels may lie further from one edge or both than is given, and one just inside the true gap may be missed."], "on_the_method": {"known_error": "This sort of defect wasn't checked systematically, but donors' levels deeper than 0.1 eV were 0.3 eV from measured ones on average, and anion vacancies' 0.5 eV."}}, "run_times": {"this_property": ["Our DFT code, r²SCAN single point (24 atoms, 32 k-points): 13 s on 4 vCPUs (Intel Xeon).", "Our DFT code, HSE06 single point with band energies (24 atoms, 15 k-points, bands at 1 k-point): 45 s on 16 vCPUs (AMD EPYC).", "Our DFT code, r²SCAN single point with band energies (24 atoms, 63 k-points, bands at 4 k-points): 18 s on 4 vCPUs (Intel Xeon).", "Our DFT code, r²SCAN DFPT Γ-point phonons, permittivity and Born charges with their ground state (24 atoms, 32 k-points, further k-points of its own for the field's response): 78 s on 16 vCPUs (AMD EPYC).", "pydefect, finite-size charge corrections, 17 runs: 1 to 4 s each on 4 vCPUs (AMD EPYC), summing to 57 s.", "Its runs, timed or not, include those on the perfect crystal, and the semilocal search for the defect's structures."]}}